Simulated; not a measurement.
{"property": "core-level binding energies and their shifts (XPS)", "surface": "bare Cu(100)", "species": "N2O (nitrous oxide), adsorbed whole. 1 of its N is bonded to 2 Cu of the surface; its O is bonded to 1 Cu of the surface; 1 of its N is bonded to 1 Cu of the surface.", "structure_from": "r²SCAN+rVV10 in our DFT code relaxed it, after a search with a learned potential. It's the lowest structure found in which the adsorbate stays whole, but the search also met a lower product of a reaction. In that functional it lies at -0.52 eV from the clean slab and the free adsorbate.", "series": ["Core levels after adsorption of oxidants on bare Cu(100), changing the oxidant"], "slab": "The slab was cut from the bulk crystal, with 4 atomic layers. The lowest 2 are held at the bulk's places. Here its cell has 64 Cu, 2 N and O in all, on 1.01 nm², which makes 0.99 of the added species per nm².", "definition": "A binding energy is the energy that takes one electron out of that atom's core shell, with the other electrons relaxed and the nuclei held, as in the main line of an X-ray photoelectron spectrum (XPS). It counts from the Fermi level. For a shift from a gas, the clean face's work function is added. A shift is this line less the other, so that a positive one is a higher binding energy. Its initial-state part is the change in the depth of the shell's Kohn–Sham level without a hole, and its final-state part is the rest, which is negative where the hole is better screened. Satellites, multiplets and vibrations are left out.", "method": "Plane-wave PAW DFT in VASP 6.6.1, in r²SCAN, RPBE and PBEsol, all on that one structure, with a cutoff of 450 eV, real-space projectors, Gaussian smearing of 0.15 eV, a shifted 4×4 mesh, and the Coulomb kernel cut off across the vacuum. The PAW files are Cu, N_GW and O. Each energy is the difference of two self-consistent total energies, with and without the hole (ΔSCF). The hole is spherical and has no spin, and the rest of the core is frozen. The runs have no spin. The electron goes to the Fermi level. Our own classical correction, for a charge and its mirror image with the calculated dipole, takes out the repulsion of the hole's periodic images. Charges are Bader's, from critic2, and count the hole's own. They're only a rough guide to a shift, since a hole makes its atom's basin swell, and the border between two atoms of one element moves easily. So a species' gain of Bader electrons overstates what the hole draws from the slab, most of all where its atom is bonded to the surface. A bond here is a distance within about 0.4 Å of the sum of two covalent radii.", "scale": "The calculation gives only differences, so each functional is made to match one measured line of each element, which no shift depends on: O 1s at 539.9 eV in H2O gas (as given by Ozaki et al., 2016); N 1s at 405.52 eV in NH3 gas (as given by Jana and Herbert, 2023); Cu 2p3/2 at 932.7 eV from the Fermi level in copper (as given by the X-Ray Data Booklet).", "known_errors": "Our lab check was on faces of metals, clean and with atoms or small molecules. r²SCAN missed 19 measured shifts of the substrate's own top atoms by 0.07 eV on average, or 20% of their mean size (RPBE by 0.06 eV and PBEsol by 0.06 eV), and by 0.1 at most, and had the right sign in 15 of the 15 of 0.2 eV or more. It missed 34 binding energies by 0.20 eV on average, or 0.05% (RPBE by 0.26 eV and PBEsol by 0.27 eV), and by 0.7 at most. In a change of those from one species or surface to another it missed by 0.29 eV, or 23% of the changes' mean size. That met our own marks. On the molecules by which we chose the PAW files, r²SCAN's shifts differed on average from those of all-electron PySCF, whose whole core relaxes, by 0.03 eV for O (2%; 8 molecules; 0.05 eV in the final-state part alone), 0.04 eV for N (1%; 8 molecules; 0.02 eV in the final-state part alone) and 0.09 eV for Cu (16%; 3 molecules; 0.10 eV in the final-state part alone). In tests on Al, Cu or Ru, a line moved by 0.02 eV on average and 0.07 at most with the holes twice as far apart, at the same coverage (6 holes, in PBEsol); by 0.01 eV on average and 0.02 at most with a finer k-mesh (6 holes, in PBEsol); by 0.04 eV on average and 0.14 at most with a cutoff of 600 eV and exact projectors (6 holes, in r²SCAN). At the top of a tall species the holes' distance moved one by 0.11 eV. No thicker slab of a metal was tested. No shift of a surface species from a free molecule was checked against measurements, and such a one also has the error of the face's vacuum level. The lines are for this coverage, and include the field of the species in the other cells. In three PBEsol tests outside metals, a quarter of the coverage moved a line by 0.14 to 0.37 eV, or 14 to 27% of the species' change to the vacuum level. A line also depends on its structure: bonds 0.02 Å shorter moved one molecule's Hf 4f by 0.22 eV.", "substrate": {"about": "Its own lines are of a hole in a supercell of 64 atoms of the bulk crystal, at the slab's calculated lattice. The scales' crystals have lattices of their own, so even a pure metal's line can differ a little from the one that sets its scale.", "binding_energy_eV": {"Cu 2p3/2": {"r²SCAN": 932.8, "RPBE": 932.81, "PBEsol": 932.81}}, "clean_face's_work_function_eV": {"r²SCAN": 4.59, "RPBE": 4.37, "PBEsol": 4.68}, "work_function_with_the_species_in_r²SCAN_eV": 5.07}, "lines": [{"line": "O 1s", "atom": "O1", "which_is": "O in N2O, bonded to N, and to Cu of the surface", "atoms_like_it_with_itself": 1, "bond_lengths_ang": {"N": [1.32], "surface Cu": [1.93]}, "height_over_the_clean_face's_outermost_heavy_atom_ang": 1.9, "binding_energy_eV": {"r²SCAN": 530.14, "RPBE": 530.21, "PBEsol": 530.37}, "shifts": [{"from": "free N2O's O bonded to N", "eV": {"r²SCAN": -7.07, "RPBE": -7.06, "PBEsol": -6.77}, "initial-state_part_in_r²SCAN_eV": -2.26, "final-state_part_in_r²SCAN_eV": -4.81}], "in_r²SCAN": {"bader_charge_without_and_with_the_hole_e": [-0.64, -0.46], "species'_gain_of_bader_electrons_with_the_hole": 0.73, "correction_for_the_hole's_images_already_included_eV": -0.01}}, {"line": "N 1s", "atom": "N2", "which_is": "N in N2O, bonded to N, and to 2 Cu of the surface", "atoms_like_it_with_itself": 1, "bond_lengths_ang": {"N": [1.26], "surface Cu": [1.89, 1.94]}, "height_over_the_clean_face's_outermost_heavy_atom_ang": 1.3, "binding_energy_eV": {"r²SCAN": 397.28, "RPBE": 397.32, "PBEsol": 397.53}, "shifts": [{"from": "free N2O's N bonded to N", "eV": {"r²SCAN": -6.65, "RPBE": -6.58, "PBEsol": -6.26}, "initial-state_part_in_r²SCAN_eV": -1.31, "final-state_part_in_r²SCAN_eV": -5.34}], "in_r²SCAN": {"bader_charge_without_and_with_the_hole_e": [-0.52, -0.76], "species'_gain_of_bader_electrons_with_the_hole": 0.86, "correction_for_the_hole's_images_already_included_eV": 0.0}}, {"line": "N 1s", "atom": "N3", "which_is": "N in N2O, bonded to N and O, and to Cu of the surface", "atoms_like_it_with_itself": 1, "bond_lengths_ang": {"N": [1.26], "O": [1.32], "surface Cu": [2.02]}, "height_over_the_clean_face's_outermost_heavy_atom_ang": 1.7, "binding_energy_eV": {"r²SCAN": 399.81, "RPBE": 399.77, "PBEsol": 399.95}, "shifts": [{"from": "free N2O's N bonded to N and O", "eV": {"r²SCAN": -8.2, "RPBE": -8.04, "PBEsol": -7.75}, "initial-state_part_in_r²SCAN_eV": -2.73, "final-state_part_in_r²SCAN_eV": -5.47}], "in_r²SCAN": {"bader_charge_without_and_with_the_hole_e": [0.05, -0.35], "species'_gain_of_bader_electrons_with_the_hole": 0.93, "correction_for_the_hole's_images_already_included_eV": 0.0}}, {"line": "Cu 2p3/2", "atom": "Cu4", "which_is": "surface Cu bonded to 8 Cu, and to N of the species", "atoms_like_it_with_itself": 3, "bond_lengths_ang": {"Cu": "2.48 to 2.71", "species N": [1.94]}, "height_over_the_clean_face's_outermost_heavy_atom_ang": 0.1, "binding_energy_eV": {"r²SCAN": 932.44, "RPBE": 932.46, "PBEsol": 932.46}, "shifts": [{"from": "the substrate's own line", "eV": {"r²SCAN": -0.37, "RPBE": -0.35, "PBEsol": -0.35}, "initial-state_part_in_r²SCAN_eV": -0.34, "final-state_part_in_r²SCAN_eV": -0.03}], "in_r²SCAN": {"bader_charge_without_and_with_the_hole_e": [0.22, 0.69], "range_of_the_like_atoms'_initial-state_shifts_from_this_one_eV": [-0.1, 0.16], "correction_for_the_hole's_images_already_included_eV": 0.0}}, {"line": "Cu 2p3/2", "atom": "Cu5", "which_is": "surface Cu bonded to 8 Cu, and to O of the species", "atoms_like_it_with_itself": 1, "bond_lengths_ang": {"Cu": "2.40 to 2.82", "species O": [1.93]}, "height_over_the_clean_face's_outermost_heavy_atom_ang": 0.1, "binding_energy_eV": {"r²SCAN": 932.3, "RPBE": 932.32, "PBEsol": 932.33}, "shifts": [{"from": "the substrate's own line", "eV": {"r²SCAN": -0.5, "RPBE": -0.49, "PBEsol": -0.48}, "initial-state_part_in_r²SCAN_eV": -0.51, "final-state_part_in_r²SCAN_eV": 0.01}], "in_r²SCAN": {"bader_charge_without_and_with_the_hole_e": [0.24, 0.72], "correction_for_the_hole's_images_already_included_eV": 0.0}}], "agreement_of_the_functionals": {"shifts_whose_sign_they_agree_on": 5, "shifts_whose_sign_they_disagree_on": 0, "their_mean_span": "0.24 eV, or 5% of the shifts' mean size"}, "clean_face's_top_atoms'_binding_energies_in_r²SCAN_eV": ["Cu bonded to 8 Cu, 0.0 Å deep: 932.43", "Cu bonded to 12 Cu, 1.7 Å deep: 932.76"], "structure": {"about": "In Å, with z along the outward normal. The atoms with lines are numbered, and the rest of the species and the slab's nearest atoms follow.", "cell_ang": [[10.07, 0.0, 0.0], [0.0, 10.07, 0.0], [0.0, 0.0, 18.0]], "atoms": ["O1 0.00 0.00 0.00", "N2 -1.93 -0.92 -0.59", "N3 -0.74 -1.08 -0.22", "Cu4 -2.53 0.51 -1.76", "Cu5 0.17 0.68 -1.80", "Cu -2.64 -2.19 -1.80", "Cu 0.04 -2.14 -1.75", "Cu 1.27 1.74 -3.65", "Cu 0.00 3.08 -1.91", "Cu 2.60 0.47 -1.91", "Cu -2.51 2.98 -1.90", "Cu -1.24 1.70 -3.60", "Cu -5.03 0.47 -1.92", "Cu -3.74 1.70 -3.61", "Cu 1.23 -0.77 -3.60", "Cu -3.75 -0.80 -3.62", "Cu -1.24 -0.78 -3.61", "Cu 2.52 2.99 -1.90", "Cu -5.03 2.98 -1.89"]}, "run_times": ["the ground state of a slab in VASP, in PBEsol and then RPBE and then r²SCAN (67 atoms): 1,843 s on 16 vCPUs (AMD EPYC).", "a core hole of a slab in VASP, in PBEsol and then RPBE and then r²SCAN, 5 runs (67 atoms): 1,071 to 2,352 s each on 16 vCPUs (AMD EPYC, Intel Xeon)."]}